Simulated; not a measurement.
{"formula": "LaCrC", "space_group": "P4/nmm", "property": "one free layer's structure and bands, and the energy to peel it off the crystal", "method": {"name": "r²SCAN+rVV10", "program": "dft", "known_error": "Layers with moments or a Hubbard U are all but untested against measurement, and in our tests of r²SCAN+rVV10 on others its exfoliation energies lay within the wide scatter of measurements for three crystals and 35% under the one measurement for a fourth, and of gapless layers only graphene has been compared, whose work function it put 0.3 eV too low."}, "notes": ["The layer's values leave out spin–orbit coupling.", "The free layer keeps the order of spins that it has within the crystal, and no other was tried.", "r²SCAN can give a metal moments that the real one lacks, so the layer's may be false, and so may the bands that it has with them.", "The layer was relaxed with about 14 Å of vacuum between its images, keeping its symmetry, and wasn't tested for distortions or unstable vibrations. Its cell is converged to about 0.3% by its stress, with any steps made between relaxations in fixed cells.", "The space group and the ground state are the bulk crystal's, as are the sizes of the errors in the later notes, though their warnings about the method hold for the layer too.", "The remaining notes are on the crystal's structure and ground state.", "r²SCAN puts the magnetic metals Cr, Fe and Co too low in energy beside many of their compounds, so one that has been made can seem unstable, most of all where that element is among its competing phases.", "r²SCAN+rVV10 can give a metal moments that are too large, or that the real one lacks, and can choose the wrong order."], "caution": "Some of these results are doubtful; see the notes after them.", "structure": {"free_layer": {"layer_group_in_its_standard_setting": "p4/nmm", "cell": {"a": 3.398, "b": 3.398, "gamma": 90.0}, "columns": ["element", "x", "y", "height_Å", "moment_within_its_sphere_μB"], "atoms": [["La", 0.0, 0.0, -2.615, 0.0], ["La", 0.5, 0.5, 2.615, 0.0], ["Cr", 0.0, 0.5, 0.0, 1.39], ["Cr", 0.5, 0.0, 0.0, -1.39], ["C", 0.5, 0.5, -1.25, 0.0], ["C", 0.0, 0.0, 1.25, 0.0]], "relaxed_in": "r²SCAN+rVV10"}, "bulk_crystal": {"origin_choice": 2, "cell": {"a": 3.391, "c": 9.175}, "sites": [["La", "2c", 0.25, 0.25, 0.29], ["Cr", "2a", 0.75, 0.25, 0], ["C", "2c", 0.25, 0.25, 0.8637]], "relaxed_in": "r²SCAN+rVV10", "starting_structure": "a calculated one from the Alexandria database"}}, "values": {"exfoliation_energy_meV_per_Å2": 98.8, "exfoliation_energy_meV_per_atom": 189, "exfoliation_energy_from_a_better_stacking_meV_per_Å2": 104.0, "layer_band_gap_eV": 0.0, "layer_states_at_fermi_level_per_eV_per_atom": 1.07, "layer_work_function_eV": 3.65, "layer_magnetic_order": "antiferromagnetic", "layer_thickness_between_outermost_nuclei_Å": 5.23, "layer_strain_when_freed_percent": 0.2, "layer_spacing_in_the_crystal_Å": 9.17, "shortest_contact_between_layers_Å": 4.54}, "ground_state": {"method": "r²SCAN+rVV10", "program": "dft", "energy_above_hull_meV_per_atom": 58, "magnetic_order": "antiferromagnetic"}, "notes_on_the_results": {"notes": ["Those differ slightly, which adds to the error of any difference between the runs, and can by itself fail a check.", "By an estimate from runs of rigid layers, the crystal would gain 5.2 meV/Å² by sliding its layers to another stacking.", "The shortest contact between the crystal's layers is La–La, which may be partly a chemical bond, unlike those in the van der Waals crystals of our tests."]}, "run_times": {"this_property": ["r²SCAN+rVV10 single point, 10 runs (12 atoms, 1,024 k-points, spin-polarised): 18 s to 1.9 min each on 16 vCPUs (AMD EPYC), summing to 14 min.", "r²SCAN+rVV10 single point, 2 runs (6 atoms, 256 k-points, spin-polarised, cell with vacuum): 62 to 69 s each on 4 vCPUs (AMD EPYC).", "r²SCAN+rVV10 relaxation in a fixed cell, 3 runs (6 atoms, 256 k-points, spin-polarised, cell with vacuum): from 50 s (4 steps) to 91 s (5 steps) on 16 vCPUs (AMD EPYC), summing to 3.8 min.", "r²SCAN+rVV10 single point with band energies (6 atoms, 256 k-points, bands at 126 k-points, spin-polarised, cell with vacuum): 38 s on 16 vCPUs (AMD EPYC).", "Together these used 5.0 vCPU-hours."]}}